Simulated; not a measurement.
{"formula": "TiCrAs", "space_group": "P-62m", "property": "relaxed structure and formation energy", "method": {"name": "r²SCAN", "program": "dft", "known_error": "On magnetic metals in our tests, it missed measured formation enthalpies by 0.08 eV per atom and volumes by 2% on average. Its competing phases and elements may have used any of our builds. Put on one zero, their energies agreed within 0.13 meV per atom in nine of ten, but about one magnetic run in fifty ended in another state."}, "notes": ["A learned potential took the relaxation's first steps, and DFT finished it. No distortion of lower symmetry was looked for, except any that an order of spins or orbitals brings, so the crystal may be unstable against one.", "The hull is built from a list of measured and predicted phases of these elements, in the same method. Most of those were relaxed by a learned potential and then loosely by DFT, which in a few left the potential's cell as it was.", "In our tests the cohesive energies of 22 transition metals missed by 0.4 eV per atom on average, and a compound carries its elements' errors in proportion.", "The states at the Fermi level are averaged over about 0.1 eV.", "A label such as As1 counts that element's sites, in the structure's order.", "Our list of phases has no other structure of this formula, so none was compared.", "r²SCAN puts the magnetic metals Cr, Fe and Co too low in energy beside many of their compounds, so one that has been made can seem unstable, most of all where that element is among its competing phases. In our tests, the formation energies of CoSb, Co₂P, Zr₂Co, HfCo₂, FeGe, FeSi and Cr₃Si lay about 0.1 to 0.2 eV per atom above measured ones, but those of Pt's alloys with Cr or Fe (CrPt₃, FePt, FePt₃ and Fe₃Pt) lay about as far below.", "r²SCAN can give a metal moments that are too large, or that the real one lacks, and can choose the wrong order.", "r²SCAN's large moments on Cr made several metals' volumes over 5% too large in our tests."], "values": {"formation_energy_eV_per_atom": -0.625, "energy_above_hull_meV_per_atom": 82, "cohesive_energy_eV_per_atom": 4.31, "band_gap_eV": 0.0, "states_at_fermi_level_per_eV_per_atom": 0.68, "unenhanced_sommerfeld_coefficient_mJ_per_K2_per_mol_of_atoms": 1.61, "density_g_per_cm3": 6.48, "volume_Å3_per_atom": 14.93, "magnetic_order": "ferrimagnetic", "kind_of_order_is_decided_in_this_method": true, "net_moment_μB_per_formula_unit": 2.1, "dimensions_of_bonding": 3, "is_polar": false, "nearest_neighbours_Å": {"Cr–As": 2.45, "Ti–As": 2.68}, "neighbours": {"Ti": "5 As (4 at 2.68 and 1 at 2.69 Å), 6 Cr (2 at 2.86 and 4 at 2.98 Å) and 4 Ti at 3.38 Å", "Cr": "4 As (2 at 2.45 and 2 at 2.49 Å), 2 Cr at 2.79 Å and 6 Ti (2 at 2.86 and 4 at 2.98 Å) [CrAs₄ tetrahedron, angles 98 to 116°]", "As1": "6 Cr at 2.45 Å and 3 Ti at 2.69 Å [AsCr₆Ti₃ tricapped trigonal prism]", "As2": "3 Cr at 2.49 Å and 6 Ti at 2.68 Å [AsCr₃Ti₆ tricapped trigonal prism]"}, "lowest_mixture_of_other_formulas": [{"formula": "TiAs", "space_group": "P6_3/mmc", "share_of_atoms": 0.667, "formation_energy_eV_per_atom": -1.06, "structure_is_from": "the Materials Project"}, {"formula": "Cr", "share_of_atoms": 0.333}], "energy_above_that_mixture_meV_per_atom": 82}, "structure": {"cell": {"a": 6.491, "c": 3.683}, "sites": [["Ti", "3f", 0.415, 0, 0], ["Cr", "3g", 0.7517, 0, 0.5], ["As", "1a", 0, 0, 0], ["As", "2d", "1/3", "2/3", 0.5]], "relaxed_in": "r²SCAN", "before_relaxation": {"source": "a calculated one from the Materials Project", "space_group": "P-62m", "cell": {"a": 6.625, "c": 3.332}, "sites": [["Ti", "3f", 0.4048, 0, 0], ["Cr", "3g", 0.7426, 0, 0.5], ["As", "1a", 0, 0, 0], ["As", "2d", "1/3", "2/3", 0.5]]}}, "notes_on_the_results": {"notes": ["Through its 5 As, Ti shares edges with 6 Ti and 6 Cr, and corners with 10 Ti (Ti–As–Ti 120 to 137°) and 6 Cr. Through its 4 As, Cr shares edges with 6 Ti and 2 Cr, and corners with 6 Ti and 10 Cr (Cr–As–Cr 98 to 142°).", "The formation energy is relative to ω-Ti (lower in r²SCAN than its usual form), antiferromagnetic bcc Cr and black As (not its usual form)."]}, "run_times": {"relaxation_and_ground_state": ["r²SCAN single point, 11 runs (9 atoms, spin-polarised): from 28 s (396 k-points, light settings) to 1.8 min (432 k-points, light settings) on 4 vCPUs (AMD EPYC), summing to 10 min.", "r²SCAN single point, 11 runs (spin-polarised, light settings): from 50 s (18 atoms, 198 k-points) to 4.5 min (18 atoms, 6×6×6 k-mesh) on 16 vCPUs (AMD EPYC), summing to 27 min.", "r²SCAN relaxation, 6 runs (spin-polarised): from 16 s (9 atoms, 396 k-points, 2 steps) to 59 s (18 atoms, 162 k-points, 7 steps) on 16 vCPUs (AMD EPYC), summing to 3.6 min.", "r²SCAN single point, 9 runs (9 atoms): from 8 s (432 k-points, light settings) to 39 s (960 k-points, spin-polarised) on 4 vCPUs (AMD EPYC), summing to 3.1 min.", "r²SCAN single point, 14 runs (18 atoms, spin-polarised): from 11 s (6×6×6 k-mesh, light settings) to 58 s (216 k-points, light settings) on 16 vCPUs (AMD EPYC), summing to 7.7 min.", "r²SCAN single point, with its SCF unconverged, 6 runs (9 atoms, 432 k-points, spin-polarised, light settings): 3.5 to 7.2 min each on 4 vCPUs (AMD EPYC), summing to 32 min.", "r²SCAN single point (18 atoms, 36 k-points, spin-polarised): 25 s on 4 vCPUs (AMD EPYC).", "r²SCAN relaxation (18 atoms, 150 k-points, spin-polarised, 8 steps): 68 s on 16 vCPUs (AMD EPYC).", "r²SCAN single point with band energies (9 atoms, 896 k-points, bands at 148 k-points, spin-polarised): 23 s on 16 vCPUs (AMD EPYC).", "Together these used 14 vCPU-hours."]}}